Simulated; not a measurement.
{"formula": "SrGa2B2O7", "space_group": "Cmcm", "property": "electronic permittivity and Born charges", "method": {"name": "HSE06 perturbation theory, with the ions held, on the structure from r²SCAN", "program": "dft", "known_error": "In our tests of HSE06 on 19 crystals without moments, the electronic permittivity was typically 2% from the measured one, and at worst 35% too low."}, "notes": ["Those differ slightly, which adds to the error of any difference between the runs, and can by itself fail a check.", "The indices and the reflectance, at normal incidence, hold well below the gap and above the vibrations, and the polarisability is by Clausius and Mossotti's relation. A single permittivity is a mean over directions, and the single index and the reflectance follow from the mean electronic permittivity. The principal indices are listed lowest first, and the birefringence is their spread.", "Tensors have x along a and y in the plane of a and b, and a Born tensor is that of the atom at its site's listed position, with a row for each direction of the field. An element's sites are numbered in the structure's order.", "The structure's stability wasn't tested in HSE06.", "The remaining notes are on the crystal's structure and ground state.", "The gap in r²SCAN is typically 20 to 30% too narrow, by our tests."], "caution": "Some of these results are doubtful; see the notes after them.", "structure": {"cell": {"a": 11.71, "b": 8.372, "c": 5.702}, "sites": [["Sr", "4c", 0, 0.1835, 0.25], ["Ga", "8g", 0.2091, 0.9157, 0.25], ["B", "8g", 0.1093, 0.5961, 0.25], ["O", "4c", 0, 0.6624, 0.25], ["O", "8e", 0.1298, 0, 0], ["O", "8g", 0.1303, 0.4353, 0.25], ["O", "8g", 0.1996, 0.6965, 0.25]], "relaxed_in": "r²SCAN", "starting_structure": "a measured one from the Crystallography Open Database"}, "values": {"electronic_permittivity": 2.9, "refractive_index": 1.7, "principal_refractive_indices": [1.658, 1.723, 1.729], "birefringence": 0.071, "reflectance_below_the_gap": 0.068, "electronic_polarisability_Å3_per_formula_unit": 13.0, "electronic_permittivity_tensor": [[2.97, 0, 0], [0, 2.99, 0], [0, 0, 2.75]], "born_charges_e": [{"site": "Sr", "mean": 2.54, "tensor": [[2.69, 0, 0], [0, 2.66, 0], [0, 0, 2.26]]}, {"site": "Ga", "mean": 2.86, "tensor": [[2.59, 0.21, 0], [0.14, 3.08, 0], [0, 0, 2.91]]}, {"site": "B", "mean": 2.2, "tensor": [[2.9, -0.4, 0], [0.34, 2.63, 0], [0, 0, 1.07]]}, {"site": "O1", "mean": -1.7, "tensor": [[-3.03, 0, 0], [0, -1.22, 0], [0, 0, -0.85]]}, {"site": "O2", "mean": -1.92, "tensor": [[-1.75, 0, 0], [0, -1.65, 0.15], [0, 0.22, -2.37]]}, {"site": "O3", "mean": -1.76, "tensor": [[-1.83, 0.23, 0], [0.07, -2.26, 0], [0, 0, -1.2]]}, {"site": "O4", "mean": -1.79, "tensor": [[-1.74, -0.43, 0], [-0.6, -2.52, 0], [0, 0, -1.12]]}]}, "ground_state": {"method": "r²SCAN", "program": "dft", "energy_above_hull_meV_per_atom": 5, "magnetic_order": "none"}, "notes_on_the_results": {"notes": ["The field's k-mesh was a little too coarse. So HSE06's response is corrected by two thirds of the change that r²SCAN shows from that mesh to a converged one, since HSE06's electronic permittivity changed by about that share in our tests. Uncorrected, the mean electronic permittivity is 2.89."]}, "run_times": {"this_property": ["HSE06 single point (24 atoms, 8 k-points): 10 s on 16 vCPUs (AMD EPYC).", "HSE06 DFPT permittivity and Born charges with their ground state (24 atoms, 8 k-points): 5.6 min on 16 vCPUs (AMD EPYC).", "r²SCAN DFPT permittivity and Born charges with their ground state (24 atoms, 8 k-points): 69 s on 4 vCPUs (AMD EPYC).", "r²SCAN DFPT permittivity and Born charges with their ground state (24 atoms, 36 k-points, 36-point k-mesh for the density and further k-points of its own for the field's response): 14 s on 16 vCPUs (AMD EPYC).", "Together these used 1.7 vCPU-hours."]}}